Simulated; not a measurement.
{"formula": "Ga2(SO4)(TeO3)(OH)2", "space_group": "P2_1/m", "property": "Bader charges", "method": {"name": "r²SCAN+rVV10, with Bader's analysis of the density", "program": "our DFT code", "known_error": "In our tests on over 100 crystals, our DFT code's and VASP's mean charges of an element differed by 0.01 e in the median, and by about 0.3 e at most, in perchlorates, where our DFT code's match a calculation with all the electrons."}, "notes": ["Sites are numbered by element in the order of the structure's list, and are given only where an element's atoms differ by 0.05 e or more.", "A Bader charge is not an oxidation state: in a salt it's usually smaller, and in an alloy it also counts how the atoms share the space.", "Our own script averages the atoms' charges, and gives any maximum of the density on a bond between two like atoms of a non-metal or metalloid to those atoms.", "The values leave out spin–orbit coupling.", "The remaining notes are on the crystal's structure and ground state.", "The gap in r²SCAN+rVV10 is typically 20 to 30% too narrow, by our tests."], "structure": {"cell": {"a": 5.004, "b": 9.725, "c": 6.938, "beta": 93.86}, "sites": [["Ga", "4f", 0.2422, 0.0771, 0.4438], ["H", "4f", 0.167, -0.0378, 0.7772], ["Te", "2e", 0.8122, 0.25, 0.6955], ["S", "2e", 0.4624, 0.25, 0.0992], ["O", "2e", 0.0722, 0.25, 0.495], ["O", "2e", 0.3887, 0.25, 0.8906], ["O", "2e", 0.7522, 0.25, 0.1382], ["O", "4f", 0.0679, 0.0178, 0.6808], ["O", "4f", 0.3422, 0.1244, 0.1849], ["O", "4f", 0.4031, 0.6103, 0.433]], "relaxed_in": "r²SCAN+rVV10", "starting_structure": "a measured one from the Crystallography Open Database"}, "values": {"mean_charges_e": {"Ga": 2.07, "H": 0.63, "Te": 2.52, "S": 4.07, "O": -1.33}, "charges_of_unlike_sites_e": {"O1": -1.26, "O2": -1.4, "O3": -1.42, "O4": -1.27, "O5": -1.41, "O6": -1.28}, "mean_basin_volumes_Å3": {"Ga": 6.8, "H": 2.5, "Te": 17.0, "S": 3.6, "O": 14.2}}, "ground_state": {"method": "r²SCAN+rVV10", "program": "our DFT code", "energy_above_hull_meV_per_atom": 0, "magnetic_order": "none"}, "run_times": {"this_property": ["Our DFT code, r²SCAN+rVV10 single point with Bader charges (30 atoms, 120 k-points): 25 s on 16 vCPUs (AMD EPYC)."]}}